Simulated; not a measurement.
{"formula": "Ca2Ge7O16", "space_group": "P-4b2", "property": "point defect", "of": {"defect": "La on Ca's site"}, "method": {"name": "HSE06 supercell at one k-point, with the atoms relaxed from where r²SCAN left them after a search in PBEsol, and corrected for its size, with r²SCAN's changes of energy in a larger supercell of 200 atoms", "program": "VASP 6.6.1, with our DFT code for the band gap and the permittivities, and pydefect 0.10.1 for the correction", "known_error": "Twenty donors' levels were 0.13 eV from measured ones on average, but the eight deeper than 0.1 eV were 0.3 off and the worst 1.2; those tests had no larger supercell and no relaxation in the hybrid."}, "notes": ["Charges from +1 to −1 were calculated, in a supercell of 100 atoms whose images lie 9.3 Å apart. There, at one mean-value k-point, away from Γ, VASP relaxed 13 defect structures with PBEsol, and then, with r²SCAN, the best at each charge that the defect held. A relaxation stops, often at its first step in the second functional, once it is predicted to gain under 4 meV more in the first or 8 meV in the second, and that gain is counted. One that runs out of steps may have up to 50 meV left. The size correction (after Kumagai and Oba) uses a static permittivity of 9.4 to 9.6 by axis.", "Only the nearest neighbours are listed, so longer bonds may be left out.", "The remaining notes are on the crystal's structure and ground state.", "The gap in r²SCAN is typically 20 to 30% too narrow, by our tests."], "caution": "Some of these results are doubtful; see the notes after them.", "structure": {"cell": {"a": 11.372, "c": 4.651}, "sites": [["Ca", "4g", 0.1648, 0.6648, 0], ["Ge", "2d", 0, 0.5, 0.5], ["Ge", "4g", 0.3664, 0.8664, 0], ["Ge", "8i", 0.0666, 0.1875, 0.4904], ["O", "8i", 0.001, 0.3833, 0.2519], ["O", "8i", 0.0279, 0.2806, 0.7759], ["O", "8i", 0.0678, 0.8598, 0.3387], ["O", "8i", 0.1698, 0.2343, 0.2311]], "relaxed_in": "r²SCAN", "starting_structure": "a measured one from the Crystallography Open Database"}, "values": {"host_band_gap_eV": 5.1, "stable_charges": [1, 0, -1], "transition_levels": [{"charges": "+1/0", "above_valence_band_eV": 5.04, "below_conduction_band_eV": 0.06, "kind": "shallow donor"}, {"charges": "0/-1", "above_valence_band_eV": 5.07, "below_conduction_band_eV": 0.03}]}, "ground_state": {"method": "r²SCAN", "program": "our DFT code", "energy_above_hull_meV_per_atom": 2, "magnetic_order": "none"}, "notes_on_the_results": {"notes": ["VASP then relaxed the perfect cell and two of the defect's structures in HSE06, on the same lattice. The perfect cell's atoms moved by up to 0.02 Å, which gained 0.05 eV, and the defect's structures were given the same moves beforehand. The valence-band top is the perfect cell's highest level, moved by r²SCAN's step from its k-point to the true top. The gap of 5.10 eV is HSE06's by our DFT code on r²SCAN's structure, plus the 0.05 eV by which relaxing widened it at the cell's k-point.", "With r²SCAN, VASP also relaxed the states that are stable or nearly so in a larger supercell, of 200 atoms whose images lie 14.7 Å apart, and corrected them likewise. That changed their energies by +0.01 eV at +1 and 0.00 eV at −1. HSE06 wasn't run in that cell, and its energies at those charges are given the same changes.", "As the Fermi level rises through the gap, the defect's charge goes from +1 to 0, then −1. (+1/0) is shallow: no deeper state of its electron was found, and a hydrogen-like model with a calculated band mass of 0.38 free-electron masses binds it by roughly 0.058 eV. (0/−1) lies 5.07 eV above the valence-band top and 0.03 eV below the conduction-band bottom.", "Counting from the valence-band top, the study from r²SCAN's energies, in HSE06's gap of 5.05 eV on r²SCAN's structure, has (+1/−1) at 5.00 eV.", "At a charge of +1, it has 7 O at 2.34 to 2.85 Å, where Ca had 7 O at 2.29 to 2.94 Å. At a charge of −1, it has 7 O at 2.26 to 2.57 Å, where Ca had 6 O at 2.29 to 2.52 Å, and one O atom has moved 0.8 Å towards the defect's site.", "The defect's own relaxation in HSE06 gained 0.01 eV at +1 and 0.03 eV at −1.", "Where La has a partly filled d or f shell, its levels are less sure, since its starting structures and spins come from semilocal functionals, and a hybrid too can misplace such a shell. At a charge of −1 the extra electrons spread widely from each of the search's usual starting structures that settled in PBEsol, whose conduction band lies too low. So four distorted starting structures were relaxed again at a k-point where that band lies 0.74 eV higher. The lowest structure that kept those electrons localised was relaxed in r²SCAN at the usual k-point, and kept them there too.", "A shallow level's depth isn't the hybrid's own, since the model takes its mass and permittivity from the study in r²SCAN. The level (0/−1) lies so near the conduction-band bottom that the charge −1 may not be stable. HSE06 often makes so wide a gap too narrow, by a few tenths of an eV or, in the widest, by over 2 eV, so levels may lie further from one edge or both than is given, and one just inside the true gap may be missed."]}, "run_times": {"this_property": ["Our DFT code, r²SCAN single point (50 atoms, 16 k-points): 20 s on 4 vCPUs (AMD EPYC).", "Our DFT code, HSE06 single point with band energies (50 atoms, 8 k-points, bands at 3 k-points): 2.9 min on 16 vCPUs (AMD EPYC).", "Our DFT code, r²SCAN single point with band energies (50 atoms, 32 k-points, bands at 4 k-points): 15 s on 16 vCPUs (AMD EPYC).", "Our DFT code, r²SCAN DFPT Γ-point phonons, permittivity and Born charges with their ground state (50 atoms, 16 k-points, further k-points of its own for the field's response): 3.5 min on 16 vCPUs (AMD EPYC).", "pydefect, finite-size charge corrections, 24 runs: 2 to 4 s each on 4 vCPUs, summing to 59 s.", "Its runs, timed or not, include those on the perfect crystal, and the semilocal search for the defect's structures."]}}